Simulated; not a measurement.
{"material": "P4/mcc TaTe₄(100) on I4/mcm CuAl₂(101)", "family": "joints between two conductors", "design": {"substrate": "CuAl2", "film": "TaTe4", "fit": 1}, "method": "One abrupt interface between two stoichiometric slabs in vacuum, at 0 K, with the film strained to the substrate. Indices are on the axes of each space group's standard setting. Each crystal was relaxed beforehand in r²SCAN+rVV10 in VASP. The learned potential PET-MAD ranked its faces and endings, and with D3 chose the arrangement, and but for magnetic metals and some other magnets set the film's thinning and inner displacements and each slab's far face, which DFT holds as they are. r²SCAN+rVV10 in our DFT code (PAW, 480 eV, dipole correction) relaxed up to 6 Å on each side of the interface, and the same atoms of each slab alone, for up to three pairs of endings. The values are those of the pair with the highest work of separation less the cost of its two cuts, which is the potential's less what the bare slabs gain in DFT.", "check_against_measurements": {"summary": "The works were compared with published values for 30 pairs. The 6 pairs of solid elements, whose values rest on estimated surface energies, were 0.27 J/m² off (root mean square), but the 24 of a metal on a carbide, nitride or boride, mostly measured as liquid drops and then raised by 28% (the median by which the solid metals' calculated surface energies exceed their liquids' measured surface tensions), were 1.3 J/m² too high on average, and their differences hardly beat predicting none (1.15 against 1.26 J/m²). The work functions of 41 faces, nearly all of elements, were 0.31 eV off, and 0.11 eV too low on average. Works between other compounds, and the distance, are unchecked. About a fifth of the library was added after this comparison: most of its magnets, ordered alloys and semimetals, every crystal of over 24 atoms, and those with Pr, Nd or a noble gas.", "properties": {"work of separation": {"bar": "missed, with an error in a change of 1.18 J/m², against a bar of 0.45 and 1.44 for predicting no change", "least_change_taken_as_resolved": "1.45 J/m²"}, "contact potential": {"bar": "missed, with an error in a change of 0.41 eV, against a bar of 0.30 and 0.82 for predicting no change", "least_change_taken_as_resolved": "0.45 eV"}}}, "warnings": ["Nothing tests how far the two crystals would react in time, or whether this interface could be grown. Other faces, endings or oxygen contents can give very different values."], "substrate": {"formula": "CuAl2", "space_group": "I4/mcm", "lattice_lengths_A": [5.99, 5.99, 4.791], "face": "(101)", "cells_in_the_ending": 1, "outer_planes_before_relaxing": "Al, Cu at 0.3 Å, Al at 0.7 Å, Al at 1.9 Å", "on_the_relaxed_bare_face": "each element's outermost atom lies at a depth of 0.0 Å for Al and 0.3 Å for Cu", "bare_work_function_eV": 4.66}, "film": {"formula": "TaTe4", "space_group": "P4/mcc", "lattice_lengths_A": [6.552, 6.552, 6.866], "face": "(100)", "cells_in_the_ending": 1, "outer_planes_before_relaxing": "Te₂, Te₂ at 1.2 Å, Ta₂ at 2.1 Å", "on_the_relaxed_bare_face": "each element's outermost atom lies at a depth of 0.0 Å for Te and 2.2 Å for Ta", "note": "The lattice lengths are the unstrained crystal's, and the bare levels the strained film's.", "bare_work_function_eV": 4.87}, "fit": "3 cells of TaTe₄(100) on 6 of CuAl₂(101), with [011] along [13-1], in 137.8 Å² and 186 atoms; the film is strained by +3.5% and −1.4% in the plane and −0.1% along its normal", "values": {"work_of_separation_J_per_m2": 0.92, "shortest_distance_across_A": 2.57, "contact_potential_eV": 0.2}, "standard_errors": {}, "definitions": {"work_of_separation_J_per_m2": "The energy to part the interface into two relaxed slabs, with the film still strained.", "shortest_distance_across_A": "The shortest distance between an atom of the substrate and one of the film.", "contact_potential_eV": "The film's work function less the substrate's, on the bare faces that join."}, "search": ["the learned potential PET-MAD, with D3's dispersion, relaxed 32 placings, and has a work of separation of 0.93 J/m² for this one", "CuAl₂ ends, before relaxing and in one cell of its face, in Al, Cu at 0.3 Å, Al at 0.7 Å, Al at 1.9 Å", "TaTe₄ ends, before relaxing and in one cell of its face, in Te₂, Te₂ at 1.2 Å, Ta₂ at 2.1 Å"], "other_endings": [], "bonding": "shortest distance across 2.57 Å (Te–Cu, the film's atom first); contacts within 1.17 times their covalent radii and 0.7 Å of both atoms' shortest: Te–Cu 4.4 per nm² at 2.57–3.06 Å, Te–Al 5.8 per nm² at 2.65–3.03 Å", "structure": {"cell_A": [[-2.507, 9.442, 0.0], [-14.598, 0.0, 0.0], [0.0, 0.0, 38.4]], "symbols": "Al Cu Al Al Cu Al Al Cu Al Al Cu Al Al Cu Al Al Cu Al Al Cu Al Al Cu Al Al Cu Al Al Cu Al Al Cu Al Al Cu Al Al Cu Al Al Cu Al Al Cu Al Al Cu Al Al Cu Al Al Cu Al Al Cu Al Al Cu Al Al Cu Al Al Cu Al Al Cu Al Al Cu Al Al Cu Al Al Cu Al Al Cu Al Al Cu Al Al Cu Al Al Cu Al Al Cu Al Al Cu Al Al Cu Al Al Cu Al Al Cu Al Al Cu Al Al Cu Al Al Cu Al Al Cu Al Al Cu Al Al Cu Al Al Cu Al Te Te Te Te Ta Ta Te Te Te Te Te Te Te Te Ta Ta Te Te Te Te Te Te Te Te Ta Ta Te Te Te Te Te Te Te Te Ta Ta Te Te Te Te Te Te Te Te Ta Ta Te Te Te Te Te Te Te Te Ta Ta Te Te Te Te", "substrate_atoms": 126, "positions_from_the_learned_potential_A": [[-11.28, 8.47, 7.01], [-11.65, 6.09, 7.21], [-9.19, 6.7, 7.58], [-9.27, 9.18, 8.77], [-12.9, 5.09, 9.13], [-11.72, 7.28, 9.49], [-9.34, 6.67, 10.64], [-8.08, 8.88, 11.0], [-11.69, 4.83, 11.33], [-11.72, 7.25, 12.51], [-9.29, 7.94, 12.85], [-9.21, 5.42, 13.19], [-11.73, 4.8, 14.41], [-10.49, 7.0, 14.71], [-8.06, 7.69, 15.06], [-9.24, 5.41, 16.24], [-11.65, 6.06, 16.62], [-10.4, 8.26, 16.9], [-8.14, 7.69, 18.24], [-12.97, 5.1, 18.41], [-10.48, 5.24, 18.79], [-7.59, 3.75, 7.01], [-7.96, 1.37, 7.21], [-5.5, 1.98, 7.58], [-5.58, 4.46, 8.77], [-9.22, 0.36, 9.13], [-8.03, 2.56, 9.49], [-5.65, 1.95, 10.64], [-4.4, 4.16, 11.0], [-8.01, 0.11, 11.33], [-8.04, 2.53, 12.51], [-5.6, 3.22, 12.85], [-5.52, 0.7, 13.19], [-8.05, 0.09, 14.38], [-6.82, 2.27, 14.69], [-4.38, 2.96, 15.02], [-5.57, 0.66, 16.22], [-7.99, 1.34, 16.6], [-6.83, 3.6, 16.84], [-4.46, 2.97, 17.92], [-9.15, 0.34, 18.54], [-6.66, 1.39, 18.72], [-6.41, 8.47, 7.01], [-6.78, 6.09, 7.21], [-4.32, 6.7, 7.58], [-4.4, 9.18, 8.77], [-8.04, 5.09, 9.13], [-6.85, 7.28, 9.49], [-4.48, 6.67, 10.64], [-3.22, 8.88, 11.0], [-6.83, 4.83, 11.33], [-6.86, 7.25, 12.51], [-4.42, 7.94, 12.85], [-4.34, 5.42, 13.19], [-6.86, 4.82, 14.33], [-5.62, 7.01, 14.71], [-3.18, 7.67, 15.03], [-4.42, 5.38, 16.21], [-6.87, 6.06, 16.54], [-5.73, 8.35, 16.88], [-3.33, 7.68, 17.89], [-8.05, 5.14, 18.5], [-5.69, 6.26, 18.62], [-2.73, 3.75, 7.01], [-3.09, 1.37, 7.21], [-0.64, 1.98, 7.58], [-15.31, 4.46, 8.77], [-4.35, 0.36, 9.13], [-3.16, 2.56, 9.49], [-0.79, 1.95, 10.64], [-14.13, 4.16, 11.0], [-3.14, 0.11, 11.33], [-3.17, 2.53, 12.51], [-15.34, 3.22, 12.85], [-0.66, 0.7, 13.19], [-3.18, 0.1, 14.32], [-1.92, 2.28, 14.68], [-14.09, 2.96, 15.06], [-0.73, 0.66, 16.25], [-3.16, 1.34, 16.51], [-1.95, 3.62, 16.75], [-14.16, 2.91, 18.05], [-4.38, 0.49, 18.49], [-2.02, 1.78, 18.63], [-16.15, 8.47, 7.01], [-1.91, 6.09, 7.21], [-14.06, 6.7, 7.58], [-14.13, 9.18, 8.77], [-3.17, 5.09, 9.13], [-1.99, 7.28, 9.49], [-14.21, 6.67, 10.64], [-12.95, 8.88, 11.0], [-1.96, 4.83, 11.33], [-1.99, 7.25, 12.51], [-14.16, 7.94, 12.85], [-14.08, 5.42, 13.19], [-1.99, 4.86, 14.31], [-15.34, 7.03, 14.73], [-12.9, 7.71, 15.05], [-14.1, 5.43, 16.22], [-1.94, 6.08, 16.62], [-15.34, 8.26, 17.0], [-12.92, 7.69, 17.99], [-3.26, 5.11, 18.4], [-15.45, 5.17, 18.82], [-12.46, 3.75, 7.01], [-12.82, 1.37, 7.21], [-10.37, 1.98, 7.58], [-10.45, 4.46, 8.77], [-14.08, 0.36, 9.13], [-12.9, 2.56, 9.49], [-10.52, 1.95, 10.64], [-9.26, 4.16, 11.0], [-12.87, 0.11, 11.33], [-12.9, 2.53, 12.51], [-10.47, 3.22, 12.85], [-10.39, 0.7, 13.19], [-12.92, 0.09, 14.43], [-11.67, 2.27, 14.72], [-9.23, 2.97, 15.06], [-10.39, 0.68, 16.25], [-12.87, 1.32, 16.66], [-11.67, 3.51, 16.95], [-9.28, 2.88, 18.06], [-14.24, 0.35, 18.5], [-11.59, 0.63, 18.77], [-11.79, 5.59, 31.38], [-5.62, 6.18, 31.39], [-8.49, 3.7, 30.29], [-8.93, 8.06, 30.28], [-4.26, 7.46, 29.2], [-5.86, 4.32, 29.2], [-10.47, 4.91, 28.32], [-6.94, 6.86, 28.32], [-7.56, 3.2, 27.11], [-9.85, 8.57, 27.11], [-11.5, 5.45, 24.88], [-5.96, 6.27, 24.98], [-8.5, 3.72, 23.75], [-8.98, 8.08, 23.63], [-4.35, 7.24, 22.89], [-5.86, 4.28, 22.84], [-10.52, 4.98, 21.67], [-6.97, 6.87, 21.81], [-7.44, 3.24, 20.53], [-10.11, 8.76, 20.47], [-2.89, 8.73, 31.38], [-11.32, 9.32, 31.39], [-14.19, 6.85, 30.29], [-12.12, 1.77, 30.28], [-7.45, 1.16, 29.2], [-11.56, 7.46, 29.2], [-16.17, 8.05, 28.32], [-10.14, 0.57, 28.32], [-13.26, 6.34, 27.11], [-13.05, 2.27, 27.11], [-2.7, 8.67, 24.89], [-11.52, 9.43, 24.85], [-14.25, 6.84, 23.82], [-12.01, 1.84, 23.76], [-7.39, 1.33, 22.78], [-11.68, 7.34, 22.77], [-16.24, 8.05, 21.98], [-10.08, 0.57, 21.88], [-13.4, 6.4, 20.59], [-13.08, 2.32, 20.56], [-6.09, 2.44, 31.38], [-14.52, 3.03, 31.39], [-2.79, 0.55, 30.29], [-3.22, 4.91, 30.28], [-13.15, 4.31, 29.2], [-14.75, 1.17, 29.2], [-4.77, 1.76, 28.32], [-1.24, 3.71, 28.32], [-1.86, 0.05, 27.11], [-4.15, 5.42, 27.11], [-5.77, 2.28, 24.93], [-14.76, 3.21, 24.9], [-2.7, 0.53, 23.6], [-3.2, 4.84, 23.81], [-13.14, 4.36, 22.76], [-14.6, 1.35, 22.76], [-4.76, 1.76, 21.78], [-1.17, 3.74, 21.72], [-3.93, 9.39, 20.5], [-4.27, 5.45, 20.73]], "relaxed_positions_A": [[-11.28, 8.47, 7.01], [-11.65, 6.09, 7.21], [-9.19, 6.7, 7.58], [-9.27, 9.18, 8.77], [-12.9, 5.09, 9.13], [-11.72, 7.28, 9.49], [-9.34, 6.67, 10.64], [-8.08, 8.88, 11.0], [-11.69, 4.83, 11.33], [-11.72, 7.25, 12.51], [-9.29, 7.94, 12.85], [-9.21, 5.42, 13.19], [-11.73, 4.81, 14.38], [-10.48, 7.0, 14.7], [-8.05, 7.68, 15.07], [-9.21, 5.4, 16.24], [-11.62, 6.06, 16.6], [-10.32, 8.25, 16.9], [-8.07, 7.68, 18.21], [-12.87, 5.13, 18.44], [-10.41, 5.29, 18.79], [-7.59, 3.75, 7.01], [-7.96, 1.37, 7.21], [-5.5, 1.98, 7.58], [-5.58, 4.46, 8.77], [-9.22, 0.36, 9.13], [-8.03, 2.56, 9.49], [-5.65, 1.95, 10.64], [-4.4, 4.16, 11.0], [-8.01, 0.11, 11.33], [-8.04, 2.53, 12.51], [-5.6, 3.22, 12.85], [-5.52, 0.7, 13.19], [-8.03, 0.09, 14.36], [-6.8, 2.28, 14.68], [-4.38, 2.98, 15.04], [-5.54, 0.67, 16.22], [-7.95, 1.33, 16.58], [-6.75, 3.59, 16.83], [-4.4, 2.98, 17.92], [-9.1, 0.34, 18.51], [-6.63, 1.41, 18.74], [-6.41, 8.47, 7.01], [-6.78, 6.09, 7.21], [-4.32, 6.7, 7.58], [-4.4, 9.18, 8.77], [-8.04, 5.09, 9.13], [-6.85, 7.28, 9.49], [-4.48, 6.67, 10.64], [-3.22, 8.88, 11.0], [-6.83, 4.83, 11.33], [-6.86, 7.25, 12.51], [-4.42, 7.94, 12.85], [-4.34, 5.42, 13.19], [-6.85, 4.82, 14.33], [-5.61, 7.01, 14.71], [-3.18, 7.68, 15.04], [-4.39, 5.39, 16.26], [-6.84, 6.05, 16.53], [-5.65, 8.35, 16.87], [-3.27, 7.69, 17.93], [-7.99, 5.11, 18.5], [-5.64, 6.27, 18.63], [-2.73, 3.75, 7.01], [-3.09, 1.37, 7.21], [-0.64, 1.98, 7.58], [-15.31, 4.46, 8.77], [-4.35, 0.36, 9.13], [-3.16, 2.56, 9.49], [-0.79, 1.95, 10.64], [-14.13, 4.16, 11.0], [-3.14, 0.11, 11.33], [-3.17, 2.53, 12.51], [-15.34, 3.22, 12.85], [-0.66, 0.7, 13.19], [-3.19, 0.1, 14.32], [-1.91, 2.29, 14.68], [-14.07, 2.97, 15.06], [-0.7, 0.69, 16.24], [-3.13, 1.34, 16.5], [-1.87, 3.64, 16.76], [-14.11, 2.97, 18.07], [-4.35, 0.5, 18.47], [-1.97, 1.78, 18.61], [-16.15, 8.47, 7.01], [-1.91, 6.09, 7.21], [-14.06, 6.7, 7.58], [-14.13, 9.18, 8.77], [-3.17, 5.09, 9.13], [-1.99, 7.28, 9.49], [-14.21, 6.67, 10.64], [-12.95, 8.88, 11.0], [-1.96, 4.83, 11.33], [-1.99, 7.25, 12.51], [-14.16, 7.94, 12.85], [-14.08, 5.42, 13.19], [-2.01, 4.87, 14.3], [-15.34, 7.03, 14.73], [-12.9, 7.67, 15.04], [-14.08, 5.44, 16.25], [-1.93, 6.09, 16.61], [-15.31, 8.28, 16.99], [-12.89, 7.72, 17.95], [-3.19, 5.09, 18.45], [-15.35, 5.36, 18.75], [-12.46, 3.75, 7.01], [-12.82, 1.37, 7.21], [-10.37, 1.98, 7.58], [-10.45, 4.46, 8.77], [-14.08, 0.36, 9.13], [-12.9, 2.56, 9.49], [-10.52, 1.95, 10.64], [-9.26, 4.16, 11.0], [-12.87, 0.11, 11.33], [-12.9, 2.53, 12.51], [-10.47, 3.22, 12.85], [-10.39, 0.7, 13.19], [-12.93, 0.1, 14.41], [-11.66, 2.28, 14.72], [-9.22, 2.95, 15.06], [-10.37, 0.67, 16.22], [-12.85, 1.35, 16.66], [-11.6, 3.52, 16.95], [-9.24, 2.87, 18.04], [-14.21, 0.4, 18.5], [-11.52, 0.76, 18.76], [-11.82, 5.56, 31.52], [-5.65, 6.15, 31.53], [-8.52, 3.67, 30.43], [-8.96, 8.04, 30.42], [-4.29, 7.43, 29.33], [-5.89, 4.29, 29.34], [-10.5, 4.88, 28.46], [-6.97, 6.83, 28.45], [-7.59, 3.17, 27.25], [-9.88, 8.54, 27.25], [-11.57, 5.43, 25.02], [-5.97, 6.22, 25.09], [-8.52, 3.75, 23.8], [-9.09, 8.12, 23.67], [-4.38, 7.14, 23.0], [-5.87, 4.26, 22.87], [-10.53, 4.94, 21.8], [-6.98, 6.84, 21.96], [-7.45, 3.24, 20.54], [-10.13, 8.77, 20.46], [-2.93, 8.71, 31.52], [-11.35, 9.3, 31.53], [-14.22, 6.82, 30.43], [-12.15, 1.74, 30.42], [-7.48, 1.14, 29.33], [-11.59, 7.44, 29.34], [-16.2, 8.03, 28.46], [-10.17, 0.54, 28.45], [-13.3, 6.32, 27.25], [-13.08, 2.25, 27.25], [-2.74, 8.65, 24.99], [-11.51, 9.41, 24.93], [-14.3, 6.81, 23.9], [-12.01, 1.82, 23.82], [-7.39, 1.39, 22.83], [-11.74, 7.25, 22.88], [-16.31, 8.04, 22.07], [-10.04, 0.51, 21.98], [-13.39, 6.29, 20.67], [-13.09, 2.31, 20.59], [-6.12, 2.41, 31.52], [-14.55, 3.0, 31.53], [-2.82, 0.53, 30.43], [-3.25, 4.89, 30.42], [-13.18, 4.28, 29.33], [-14.78, 1.14, 29.34], [-4.8, 1.73, 28.46], [-1.27, 3.69, 28.45], [-1.89, 0.02, 27.25], [-4.18, 5.39, 27.25], [-5.84, 2.3, 25.03], [-14.76, 3.16, 25.02], [-2.64, 0.45, 23.64], [-3.22, 4.77, 23.89], [-13.16, 4.33, 22.85], [-14.58, 1.36, 22.83], [-4.77, 1.75, 21.88], [-1.2, 3.72, 21.88], [-3.94, 9.43, 20.47], [-4.28, 5.44, 20.76]], "largest_force_eV_per_A": 0.064}, "run_times": ["structure search with the learned potential PET-MAD and D3 (186 atoms): 319 s on 16 vCPUs (AMD EPYC).", "r²SCAN+rVV10 relaxation of a slab in our DFT code, 3 runs (60 to 186 atoms): 56 to 610 s each on 16 vCPUs (AMD EPYC).", "r²SCAN+rVV10 single point of a slab in our DFT code, 3 runs (60 to 186 atoms): 45 to 323 s each on 16 vCPUs (AMD EPYC, Intel Xeon)."]}